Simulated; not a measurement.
{"formula": "DyVO4", "space_group": "I4_1/amd", "property": "the elastic constants, and the bulk, shear and Young's moduli", "method": {"name": "small strains, starting from the crystal as relaxed in SCAN", "program": "VASP 6.6.1", "run_in": "SCAN", "as_run": ["VASP strained the relaxed crystal, in SCAN."], "in_general": "The cell is strained slightly along each independent direction, its atoms are relaxed, and the elastic constants are read from the stresses, in the ground state's own method and magnetic order. The moduli are Hill's means for a dense polycrystal at 0 K. They say how a perfect crystal gives at first, and nothing of when it yields or breaks. Our DFT code, VASP or ABINIT gives the forces and stresses, and our own scripts fit the constants to them. Outside our DFT code they also relax the atoms, and they correct VASP's stress for its cutoff.", "caveats": ["Our PAW files hold the 4f electrons of Dy in the core, as those of a trivalent ion, so its 4f moments and levels are left out unless a method treats that shell by name."]}, "notes": ["VASP strained the relaxed crystal, in SCAN."], "caution": "Some of these results are doubtful; see the notes after them.", "structure": {"origin_choice": 2, "cell": {"a": 7.09, "c": 6.26}, "sites": [["Dy", "4a", 0, 0.75, 0.125], ["V", "4b", 0, 0.25, 0.375], ["O", "16h", 0, 0.0653, 0.201]], "relaxed_in": "SCAN", "starting_structure": "a measured one from the Crystallography Open Database"}, "values": {"bulk_modulus_in_GPa": 149, "shear_modulus_in_GPa": 53, "Young's_modulus_in_GPa": 143}, "notes_on_the_results": {"notes": ["Elastic constants in GPa (atoms relaxed under strains of about 1%, x along a and y in the plane of a and b): C₁₁ = 264, C₁₂ = 55.8, C₁₃ = 97.5, C₃₃ = 330, C₄₄ = 48.3, C₆₆ = 18.4.", "A polycrystal, by Hill's mean: bulk modulus 149 GPa, shear modulus 53.3 GPa, Young's modulus 143 GPa, Poisson's ratio 0.34. The crystal is so anisotropic that the mean is only a rough guide, since Reuss's and Voigt's bounds put the shear modulus between 43.1 and 63.5 GPa."]}, "run_times": {"this_calculation": ["The learned potential PET-OMat, finite-difference Hessian to precondition DFT's relaxation, 4 runs (12 atoms): 7 to 9 s each on 4 vCPUs (AMD EPYC), summing to 31 s.", "VASP, SCAN relaxation in a fixed cell for the elastic constants, 4 runs (12 atoms, 5×5×5 k-mesh): from 6.9 min to 11 min (both of those: 4 steps) on 16 vCPUs, summing to 34 min.", "Together these used 9.2 vCPU-hours."]}}